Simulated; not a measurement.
{"formula": "Zr(SO4)2", "space_group": "Pnma", "property": "electric field gradients and quadrupole couplings", "method": {"name": "r²SCAN", "program": "dft", "known_error": "In our tests on 74 crystals, 83 quadrupole couplings of various elements lay typically 10% from the measured ones, and within 25% four times in five, though small ones can be far off."}, "notes": ["The gradients are for atoms at rest. Vzz is the tensor's principal value of largest size. A coupling is the size of eQVzz/h, for the isotope's tabulated quadrupole moment Q (Stone, IAEA, INDC(NDS)-0833, 2021). A site's number counts its element's sites in the structure's order.", "The remaining notes are on the crystal's structure and ground state.", "The gap in r²SCAN is typically 20 to 30% too narrow, by our tests."], "values": {"sites": {"Zr": {"Vzz_1e21_V_per_m2": -4.16, "asymmetry": 0.79, "isotope": "91Zr", "quadrupole_coupling_size_MHz": 17.7, "highest_NQR_line_MHz": 4.85}, "S1": {"Vzz_1e21_V_per_m2": -1.2, "asymmetry": 0.13, "isotope": "33S", "quadrupole_coupling_size_MHz": 2.01, "highest_NQR_line_MHz": 1.01}, "S2": {"Vzz_1e21_V_per_m2": -4.51, "asymmetry": 0.12, "isotope": "33S", "quadrupole_coupling_size_MHz": 7.57, "highest_NQR_line_MHz": 3.79}, "O1": {"Vzz_1e21_V_per_m2": 14.8, "asymmetry": 0.03, "Vzz_axis": "towards a neighbouring S", "isotope": "17O", "quadrupole_coupling_size_MHz": 9.15, "highest_NQR_line_MHz": 2.74}, "O2": {"Vzz_1e21_V_per_m2": 12.4, "asymmetry": 0.03, "Vzz_axis": "towards a neighbouring S", "isotope": "17O", "quadrupole_coupling_size_MHz": 7.66, "highest_NQR_line_MHz": 2.3}, "O3": {"Vzz_1e21_V_per_m2": 14.5, "asymmetry": 0.24, "Vzz_axis": "towards a neighbouring S", "isotope": "17O", "quadrupole_coupling_size_MHz": 9.0, "highest_NQR_line_MHz": 2.67}, "O4": {"Vzz_1e21_V_per_m2": 14.8, "asymmetry": 0.08, "Vzz_axis": "towards a neighbouring S", "isotope": "17O", "quadrupole_coupling_size_MHz": 9.18, "highest_NQR_line_MHz": 2.75}, "O5": {"Vzz_1e21_V_per_m2": 14.7, "asymmetry": 0.06, "Vzz_axis": "towards a neighbouring S", "isotope": "17O", "quadrupole_coupling_size_MHz": 9.09, "highest_NQR_line_MHz": 2.73}, "O6": {"Vzz_1e21_V_per_m2": 14.9, "asymmetry": 0.08, "Vzz_axis": "towards a neighbouring S", "isotope": "17O", "quadrupole_coupling_size_MHz": 9.21, "highest_NQR_line_MHz": 2.76}}}, "structure": {"cell": {"a": 8.628, "b": 5.472, "c": 10.974}, "sites": [["Zr", "4c", 0.2448, 0.25, 0.1038], ["S", "4c", 0.1469, 0.25, 0.4075], ["S", "4c", 0.4989, 0.25, 0.6553], ["O", "4c", 0.0693, 0.25, 0.9675], ["O", "4c", 0.1081, 0.25, 0.747], ["O", "4c", 0.2613, 0.25, 0.3081], ["O", "4c", 0.4879, 0.25, 0.1428], ["O", "8d", 0.1052, 0.5334, 0.1622], ["O", "8d", 0.1672, 0.0297, 0.4825]], "relaxed_in": "r²SCAN", "starting_structure": "a calculated one from the Materials Project"}, "ground_state": {"method": "r²SCAN", "program": "dft", "energy_above_hull_meV_per_atom": 0, "magnetic_order": "none"}, "notes_on_the_results": {"notes": ["By Löwdin's projections, O1's p orbital along the axis of Vzz holds 1.44 electrons, and the two across it 1.79 each on average; O4's p orbital along the axis of Vzz holds 1.44 electrons, and the two across it 1.78 each on average; O6's p orbital along the axis of Vzz holds 1.45 electrons, and the two across it 1.79 each on average. These counts move charge from anions to cations, so they compare only between sites with like neighbours, and to about 0.03 electron. In our tests such counts followed large changes of a gradient, but not always those of about 10%."]}, "run_times": {"this_property": ["r²SCAN single point with electric field gradients (44 atoms, 90 k-points): 15 s on 16 vCPUs (AMD EPYC).", "r²SCAN single point (44 atoms, 90 k-points): 28 s on 16 vCPUs (AMD EPYC).", "Together these used 11 vCPU-minutes."]}}